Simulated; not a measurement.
{"formula": "Zr4NiC3", "space_group": "P6_3/mmc", "property": "relaxed structure and formation energy", "method": {"name": "r²SCAN", "program": "dft", "known_error": "On alloys and other crystals with few anions or none in our tests, it missed measured formation enthalpies by 0.05 eV per atom and volumes by 1.5% on average. Its competing phases and elements may have used any of our builds. Put on one zero, their energies agreed within 0.13 meV per atom in nine of ten, but about one magnetic run in fifty ended in another state."}, "notes": ["A learned potential took the relaxation's first steps, and DFT finished it. No distortion of lower symmetry was looked for, except any that an order of spins or orbitals brings, so the crystal may be unstable against one.", "The hull is built from a list of measured and predicted phases of these elements, in the same method. Most of those were relaxed by a learned potential and then loosely by DFT, which in a few left the potential's cell as it was.", "In our tests the cohesive energies of 22 transition metals missed by 0.4 eV per atom on average, and a compound carries its elements' errors in proportion.", "The states at the Fermi level are averaged over about 0.1 eV.", "A label such as Zr1 counts that element's sites, in the structure's order.", "Our list of phases has no other structure of this formula, so none was compared."], "values": {"formation_energy_eV_per_atom": -0.788, "energy_above_hull_meV_per_atom": 94, "cohesive_energy_eV_per_atom": 7.07, "band_gap_eV": 0.0, "states_at_fermi_level_per_eV_per_atom": 0.22, "unenhanced_sommerfeld_coefficient_mJ_per_K2_per_mol_of_atoms": 0.52, "density_g_per_cm3": 6.72, "volume_Å3_per_atom": 14.2, "magnetic_order": "none", "dimensions_of_bonding": 3, "is_polar": false, "nearest_neighbours_Å": {"Zr–C": 2.28, "Zr–Ni": 2.7}, "neighbours": {"Zr1": "3 C at 2.28 Å, 3 Ni at 2.70 Å and 9 Zr (3 at 3.29 and 6 at 3.34 Å)", "Zr2": "6 C (3 at 2.34 and 3 at 2.41 Å) and 12 Zr (3 at 3.27, 3 at 3.29 and 6 at 3.34 Å) [ZrC₆ octahedron]", "Ni": "6 Zr at 2.70 Å and 6 Ni at 3.34 Å", "C1": "6 Zr at 2.34 Å", "C2": "6 Zr (3 at 2.28 and 3 at 2.41 Å)"}, "lowest_mixture_of_other_formulas": [{"formula": "Zr6C5", "space_group": "C2/m", "share_of_atoms": 0.825, "formation_energy_eV_per_atom": -0.975, "structure_is_from": "Alexandria"}, {"formula": "ZrNi3", "space_group": "P6_3/mmc", "share_of_atoms": 0.15, "formation_energy_eV_per_atom": -0.441, "structure_is_from": "the Materials Project"}, {"formula": "ZrNi", "space_group": "Cmcm", "share_of_atoms": 0.025, "formation_energy_eV_per_atom": -0.456, "structure_is_from": "the Materials Project"}], "energy_above_that_mixture_meV_per_atom": 94}, "structure": {"cell": {"a": 3.341, "c": 23.509}, "sites": [["Zr", "4e", 0, 0, 0.1697], ["Zr", "4f", "1/3", "2/3", 0.0561], ["Ni", "2c", "1/3", "2/3", 0.25], ["C", "2a", 0, 0, 0], ["C", "4f", "1/3", "2/3", 0.6178]], "relaxed_in": "r²SCAN", "before_relaxation": {"source": "a calculated one from the Open Quantum Materials Database", "space_group": "P6_3/mmc", "cell": {"a": 3.345, "c": 23.661}, "sites": [["Zr", "4e", 0, 0, 0.1688], ["Zr", "4f", "1/3", "2/3", 0.0558], ["Ni", "2c", "1/3", "2/3", 0.25], ["C", "2a", 0, 0, 0], ["C", "4f", "1/3", "2/3", 0.6174]]}}, "notes_on_the_results": {"notes": ["Through its 3 C, Zr1 shares edges with 3 Zr, and corners with 9 Zr (Zr–C–Zr 94 to 175°). Through its 6 C, Zr2 shares edges with 12 Zr, and corners with 6 Zr (Zr–C–Zr 175 to 180°). That count leaves out Ni.", "The formation energy is relative to ω-Zr (lower in r²SCAN than its usual form), ferromagnetic fcc Ni and graphite.", "No lower state came from starting with parallel or opposed spins.", "Its electrons could fill whole bands, but these overlap the next by at least 1.36 eV."]}, "run_times": {"relaxation_and_ground_state": ["The learned potential PET-OMat, first guess at the structure, which DFT may not use (16 atoms): 13 s on 4 vCPUs (AMD EPYC).", "r²SCAN single point, 7 runs (16 atoms): from 14 s (242 k-points, light settings) to 75 s (242 k-points, spin-polarised, light settings) on 4 vCPUs (Intel Xeon), summing to 4.1 min.", "r²SCAN single point, 3 runs: from 15 s (16 atoms, 675 k-points) to 35 s (32 atoms, 108 k-points, spin-polarised, light settings) on 16 vCPUs (Intel Xeon), summing to 84 s.", "r²SCAN relaxation (16 atoms, 242 k-points, 5 steps): 13 s on 16 vCPUs (Intel Xeon).", "r²SCAN single point with band energies (16 atoms, 288 k-points, bands at 106 k-points): 7 s on 16 vCPUs (AMD EPYC).", "Together these used 45 vCPU-minutes."]}}